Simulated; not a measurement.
{"formula": "CsBiMo2O8", "space_group": "P-3", "property": "effective masses", "method": {"name": "r²SCAN without spin–orbit coupling or phonons, as the bare bands' conductivity masses, averaged over each edge's carriers at 300 K", "program": "The DFT code and BoltzTraP2 26.3.1"}, "notes": ["A carrier's mass is the harmonic mean over directions.", "The distance to the next band is the least at one k-point, among the states within 0.1 eV of the edge.", "Spin–orbit coupling on its heavy atoms can change the masses markedly.", "Coordinates of k are in the reciprocal axes of the conventional cell.", "The remaining notes are on the crystal's structure and ground state.", "With spin–orbit coupling a gap in r²SCAN is usually too narrow, so it needn't be nearer the real one than the gap without."], "caution": "Some of these results are doubtful; see the notes after them.", "values": {"electron_mass_mₑ": 3.0, "electron_masses_by_direction_mₑ": {"in the ab plane": 2.4, "along c": 6.3}, "electron_density_of_states_mass_mₑ": 6.2, "effective_density_of_conduction_states_at_300_K_per_cm3": 3.8e+20, "conduction_bottom_at": "L", "distance_to_the_next_conduction_band_eV": 0.0, "hole_mass_mₑ": 5.5, "hole_masses_by_direction_mₑ": {"in the ab plane": 3.8, "along c": 39}, "hole_density_of_states_mass_mₑ": 6.9, "effective_density_of_valence_states_at_300_K_per_cm3": 4.6e+20, "valence_top_at": "near k = (0.67, −0.33, 0.33)", "distance_to_the_next_valence_band_eV": 0.54}, "structure": {"cell": {"a": 6.028, "c": 8.326}, "sites": [["Cs", "1a", 0, 0, 0], ["Bi", "1b", 0, 0, 0.5], ["Mo", "2d", "1/3", "2/3", 0.2584], ["O", "2d", "1/3", "2/3", 0.0518], ["O", "6g", 0.1354, 0.3454, 0.3261]], "relaxed_in": "r²SCAN", "starting_structure": "a calculated one from the Alexandria database"}, "ground_state": {"method": "r²SCAN", "program": "dft", "energy_above_hull_meV_per_atom": 29, "magnetic_order": "none"}, "notes_on_the_results": {"notes": ["With spin–orbit coupling the conduction bottom is at H, so the electrons' masses may differ from these.", "The remaining notes are on the crystal's structure and ground state.", "The crystal lies 29 meV per atom above another structure of this formula, one from the Materials Project in space group Pccm.", "Without spin–orbit coupling, a wide gap in r²SCAN of an oxide of Bi is typically within about 10% of the measured edge of absorption."], "on_the_method": {"known_error": "We have no test on bands as narrow as its electrons' and holes', whose masses depend strongly on the functional, and whose real carriers often hop as small polarons."}}, "run_times": {"this_property": ["r²SCAN single point with band energies (12 atoms, 36 k-points, bands at 38 k-points): 17 s on 4 vCPUs (Intel Xeon).", "r²SCAN single point with band energies, 4 runs (12 atoms, 36 k-points): from 8 s to 14 s (both of those: bands at 320 k-points) on 16 vCPUs, summing to 40 s.", "BoltzTraP2, band interpolation and Boltzmann transport (12 atoms, 4 bands, 510 irreducible k-points): 6 s on 4 vCPUs (AMD EPYC).", "Together these used 12 vCPU-minutes."]}}